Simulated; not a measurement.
{"formula": "SrRh2Sn2", "space_group": "I4/mmm", "property": "plasma frequency and Fermi velocity", "method": {"name": "r²SCAN", "program": "The DFT code and BoltzTraP2 26.3.1", "known_error": "In our tests on 28 metals, its plasma frequencies missed the measured ones by 13% in the median and were mostly too high, most of all in the magnets Fe and FeSn, at 1.7 and 2.6 times the measured."}, "notes": ["BoltzTraP2 interpolated the bands from 180 irreducible k-points. The sums over the Fermi surface are at 300 K, without spin–orbit coupling. The plasma frequency is Drude's, unscreened. All electrons are taken to have one mean free path λ, which isn't calculated. Correlations that make electrons heavier are left out."], "structure": {"cell": {"a": 4.434, "c": 11.542}, "sites": [["Sr", "2a", 0, 0, 0], ["Rh", "4d", 0, 0.5, 0.25], ["Sn", "4e", 0, 0, 0.3677]], "relaxed_in": "r²SCAN", "starting_structure": "a calculated one from the Open Quantum Materials Database"}, "values": {"plasma_frequency_eV": 3.88, "rms_fermi_velocity_1e5_m_per_s": 6.36, "resistivity_times_mean_free_path_1e-16_ohm_m2": 21.8, "lowest_plasma_frequency_eV": 3.43, "highest_plasma_frequency_eV": 4.64, "resistivity_times_mean_free_path_along_best_axis_1e-16_ohm_m2": 18.1, "resistivity_times_mean_free_path_along_worst_axis_1e-16_ohm_m2": 24.2}, "ground_state": {"method": "r²SCAN", "program": "dft", "energy_above_hull_meV_per_atom": 7, "magnetic_order": "none"}, "notes_on_the_results": {"notes": ["The plasma frequency is 3.43 eV in the ab plane and 4.64 along c, with a root mean square of 3.88. On their own k-mesh, these sums have 0.32 states per eV and atom at the Fermi level.", "The resistivity times λ is 24.2 × 10⁻¹⁶ Ω m² in the ab plane and 18.1 along c, with a harmonic mean of 21.8.", "The remaining notes are on the crystal's structure and ground state.", "The crystal lies 7 meV per atom above another structure of this formula, one from OQMD in space group P4/nmm."]}, "run_times": {"this_property": ["r²SCAN single point with band energies, 3 runs (5 atoms, 400 k-points): from 12 s (bands at 87 k-points) to 26 s (bands at 320 k-points) on 4 vCPUs, summing to 54 s.", "BoltzTraP2, band interpolation and Boltzmann transport, 2 runs (5 atoms, 6 bands): 6 s (87 irreducible k-points) and 6 s (180 irreducible k-points) on 4 vCPUs (AMD EPYC).", "Together these used 4.4 vCPU-minutes."]}}